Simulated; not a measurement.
{"material": "amorphous SiO₂/largely crystalline HfO₂ with an oxide layer of 50% Ga and 50% Sn, at 3.6×10¹⁴ cations/cm²", "family": "thinner and thicker dipole layers between amorphous silica and largely crystalline hafnia", "design": {"dopant": "Sn", "codopant": "Ga", "share": 50, "cations": 4}, "added_cations_1e14_per_cm2": {"Ga": 1.81, "Sn": 1.81}, "method": "Learned potentials made this structure. NEP89 quenched the two films, and PET-MAD relaxed them, and then, with every mass set to 25 u, melted the middle of the stack at 5000 K, held it at 3200 K for 4.5 ps, cooled it to 1400 K in 9 ps and then to 100 K, and relaxed it. r²SCAN at 500 eV (PAW, Γ point, dipole correction) then relaxed it for up to 12 steps, towards 0.12 eV/Å. Atoms tagged 0 stayed where the potentials put them, and those tagged 2 moved as one body. The undoped stacks' and crystalline oxides' values were calculated beforehand in the DFT code, with the same PAW files. A threshold shift is the vacuum step of a blank, which is the same stack with a layer of HfO₂, less this stack's. The blank's layer has as many cations as this one. What HSE06 adds to the blank is taken from a blank with eight. No cell was tested for whether bonds still join the silica to the hafnia.", "check_against_measurements": "At this dose the method failed its check. With La, Al and Y, mean shifts from the blank were 0.165 V off, where predicting no shift gives 0.166, though the three came out in the measured order. From the stack with no layer, which wasn't the check's zero, they were 0.05 V off. The measured values were interpolated or scaled from other doses, and the other elements and quantities are unchecked at this one. No measured shift was compared for Ga. No measured shift was compared for Sn.", "limits": "There is no silicon channel, gate metal or fixed charge, and the layer was put at the interface by hand. The potentials have no explicit long-range electrostatics. PET-MAD's energies favour large dipoles more than r²SCAN's do, so it probably exaggerates differences between layers. The slab's free faces can set its gap. The melt's height is fixed by an assumed volume for each oxide, which the added thickness mostly repeats.", "note": "This is one small glass. Its step scatters from glass to glass by 0.6 to 1.2 V, depending on the layer, so only the mean of many is a prediction. A state's shares are as the DFT code divides it among the atoms, and another division would give other shares.", "zero_of_the_shifts": "The blank only adds HfO₂ to HfO₂, which should shift nothing, yet its vacuum step lies 0.21 ± 0.05 V from that of the stack with no layer, for an unknown cause. So the zero of these shifts is unsure by about that much, and those from the blank were mostly more negative than the measured ones.", "threshold_shift_of_all_cells_V": {"mean": 0.028, "standard_error": 0.079, "cells": 119, "mean_from_the_stack_with_no_layer": 0.277}, "r2SCAN": {"vacuum_step_hafnia_less_silica_eV": -1.686, "slab_gap_eV": 3.388, "highest_filled_state_shares": {"O": 0.96, "Si": 0.02, "Hf": 0.02, "Ga": 0.0, "Sn": 0.0}, "lowest_empty_state_shares": {"O": 0.51, "Si": 0.01, "Hf": 0.21, "Ga": 0.0, "Sn": 0.27}, "threshold_shift_V": 0.436, "largest_force_left_eV_per_angstrom": 0.059, "dopants": {"Ga": {"effective_coordination_number": 4.32, "oxygen_bond_angstrom": 1.877, "share_of_its_oxygens_on_Si": 0.78, "share_of_its_oxygens_on_Hf": 0.44}, "Sn": {"effective_coordination_number": 5.15, "oxygen_bond_angstrom": 2.055, "share_of_its_oxygens_on_Si": 0.55, "share_of_its_oxygens_on_Hf": 0.73}}, "Si_O_Si_bridges": 40, "oxygens_on_one_Si": 18, "O_O_bonds": 0}, "structure_from_the_learned_potentials": {"cell_angstrom": [10.5, 10.5, 28.0], "elements": "O O Si O O O O O O Si Si Si Si O O Si O Si O O O Si Si O O Si O O Si O O O O Si O Si Si O O Si O O O O O O O O Si O O O Si O O O O Si Si Si Si O Si Si O O O O O Si O O Hf O O Hf O Hf Hf O O O Hf Hf O O Hf O Hf O Hf O O O Hf O Hf O O O O O Hf O O O O O O O O O O O O O O O O Hf O O Hf Hf O O O Hf O O Hf Hf O O O Hf O O Hf Hf O Hf Hf Hf O O Ga O Sn Ga O O O Sn O", "tags": "11001001010010001110111011101010100111100110100101100101011000010011101021212121212121112222221211111221222211121111211111121122221122221221212211111111111", "positions_angstrom": [[1.205, 5.703, 10.124], [4.242, 8.732, 9.945], [0.344, 5.976, 6.341], [9.718, 9.804, 5.53], [4.718, 2.789, 11.11], [4.152, 6.838, 8.028], [7.251, 0.693, 5.414], [5.755, 5.828, 13.396], [0.529, 8.757, 7.648], [8.598, 0.484, 10.395], [0.458, 9.596, 9.02], [3.5, 6.407, 6.601], [4.343, 8.32, 11.476], [6.832, 5.11, 6.891], [0.654, 3.058, 8.073], [5.507, 4.121, 6.76], [7.122, 0.026, 9.846], [0.711, 7.152, 10.739], [7.872, 5.615, 9.26], [6.113, 8.684, 8.034], [1.082, 2.849, 10.508], [4.744, 3.949, 9.886], [5.837, 6.277, 11.857], [4.323, 5.068, 6.144], [10.138, 0.738, 15.334], [3.163, 10.437, 13.476], [2.149, 4.444, 12.23], [5.189, 3.599, 8.268], [0.273, 2.11, 9.321], [5.562, 2.706, 5.888], [7.589, 6.239, 11.91], [8.28, 10.356, 7.617], [8.418, 0.977, 11.935], [6.818, 10.139, 8.3], [4.544, 0.043, 5.498], [1.871, 4.297, 10.643], [4.836, 2.567, 12.756], [3.52, 9.397, 12.282], [9.619, 9.769, 10.029], [5.759, 1.071, 6.051], [3.595, 9.379, 7.648], [3.89, 6.758, 11.739], [5.905, 7.953, 11.738], [9.48, 6.137, 7.271], [4.353, 1.093, 13.257], [8.721, 3.647, 7.621], [3.735, 7.748, 5.639], [1.253, 8.49, 9.957], [0.486, 8.895, 6.014], [9.218, 1.866, 9.727], [9.607, 6.966, 10.62], [1.92, 6.02, 6.819], [4.563, 8.34, 8.452], [8.551, 10.157, 16.81], [1.916, 9.595, 5.569], [3.18, 4.248, 9.692], [0.292, 7.362, 5.445], [9.788, 4.178, 14.836], [9.654, 9.653, 15.604], [8.717, 0.44, 6.146], [3.476, 9.358, 6.02], [0.119, 4.393, 5.862], [10.071, 3.192, 6.856], [8.58, 5.727, 10.711], [9.642, 1.796, 6.144], [0.574, 0.648, 8.644], [6.428, 2.906, 13.027], [1.74, 0.673, 13.237], [4.259, 3.68, 13.882], [8.234, 5.179, 7.758], [1.128, 7.27, 12.29], [5.866, 0.78, 7.647], [6.61, 5.839, 21.06], [8.085, 2.357, 18.138], [4.861, 6.953, 20.768], [6.202, 4.417, 14.774], [6.608, 4.466, 22.532], [6.464, 1.519, 17.232], [1.362, 3.176, 22.16], [3.214, 5.647, 18.998], [3.112, 4.466, 22.53], [4.73, 4.843, 16.304], [8.361, 8.426, 22.155], [2.24, 7.847, 15.827], [1.364, 9.681, 20.573], [5.009, 2.551, 18.099], [9.941, 1.71, 17.344], [2.815, 6.263, 14.539], [3.11, 5.839, 21.057], [3.11, 9.716, 22.531], [10.111, 0.593, 21.055], [10.111, 4.469, 22.532], [3.111, 2.026, 22.586], [6.611, 7.275, 22.584], [1.157, 9.581, 18.437], [1.362, 4.43, 20.576], [1.376, 4.878, 18.367], [1.782, 5.942, 16.734], [8.2, 4.394, 13.961], [9.994, 0.42, 18.941], [2.772, 3.556, 17.536], [8.359, 4.431, 20.577], [8.361, 3.175, 22.159], [10.059, 8.396, 18.623], [10.111, 2.027, 22.584], [3.11, 7.275, 22.582], [4.861, 1.704, 20.769], [10.111, 7.278, 22.583], [9.078, 4.26, 11.181], [2.761, 2.086, 15.404], [7.243, 6.075, 15.566], [8.359, 9.68, 20.572], [0.134, 3.22, 18.368], [10.005, 5.654, 18.883], [9.965, 2.842, 13.708], [3.162, 0.256, 18.972], [8.36, 6.955, 20.768], [9.159, 3.753, 16.333], [6.608, 0.183, 18.923], [4.848, 9.392, 18.457], [1.33, 0.802, 17.319], [6.459, 8.216, 18.324], [8.308, 6.667, 14.118], [6.61, 0.59, 21.059], [6.526, 2.629, 15.692], [2.941, 8.517, 17.626], [10.11, 9.719, 22.525], [1.362, 8.426, 22.156], [4.86, 9.677, 20.574], [1.362, 1.707, 20.769], [8.223, 9.156, 18.59], [3.214, 1.545, 17.245], [4.862, 4.428, 20.574], [6.612, 2.025, 22.585], [6.611, 9.716, 22.53], [4.861, 8.423, 22.158], [4.858, 0.202, 16.913], [8.36, 1.706, 20.768], [3.11, 0.59, 21.06], [2.87, 4.316, 15.436], [1.36, 6.955, 20.767], [4.791, 4.543, 18.304], [10.11, 5.841, 21.06], [4.862, 3.174, 22.157], [3.054, 9.403, 14.783], [5.581, 5.181, 10.618], [2.471, 6.159, 12.758], [6.709, 5.108, 18.686], [8.586, 4.315, 18.362], [0.999, 1.832, 14.399], [0.922, 3.698, 15.23], [8.925, 8.596, 14.636], [10.025, 5.808, 14.608], [8.378, 2.9, 12.458], [0.526, 8.893, 16.211]]}, "structure_after_r2SCAN": {"cell_angstrom": [10.5, 10.5, 28.0], "elements": "O O Si O O O O O O Si Si Si Si O O Si O Si O O O Si Si O O Si O O Si O O O O Si O Si Si O O Si O O O O O O O O Si O O O Si O O O O Si Si Si Si O Si Si O O O O O Si O O Hf O O Hf O Hf Hf O O O Hf Hf O O Hf O Hf O Hf O O O Hf O Hf O O O O O Hf O O O O O O O O O O O O O O O O Hf O O Hf Hf O O O Hf O O Hf Hf O O O Hf O O Hf Hf O Hf Hf Hf O O Ga O Sn Ga O O O Sn O", "tags": "11001001010010001110111011101010100111100110100101100101011000010011101021212121212121112222221211111221222211121111211111121122221122221221212211111111111", "positions_angstrom": [[1.287, 5.683, 10.115], [4.25, 8.691, 9.955], [0.344, 5.976, 6.341], [9.718, 9.804, 5.53], [4.762, 2.629, 11.01], [4.152, 6.838, 8.028], [7.251, 0.693, 5.414], [5.932, 5.739, 13.384], [0.529, 8.757, 7.648], [8.61, 0.416, 10.386], [0.458, 9.596, 9.02], [3.5, 6.407, 6.601], [4.537, 8.182, 11.428], [6.832, 5.11, 6.891], [0.654, 3.058, 8.073], [5.507, 4.121, 6.76], [7.119, 0.014, 9.848], [0.822, 7.147, 10.732], [7.937, 5.634, 9.265], [6.113, 8.684, 8.034], [1.129, 2.805, 10.489], [4.792, 3.856, 9.873], [5.97, 6.131, 11.816], [4.323, 5.068, 6.144], [10.319, 0.504, 15.141], [3.336, 10.3, 13.435], [2.195, 4.368, 12.214], [5.189, 3.599, 8.268], [0.28, 2.1, 9.317], [5.562, 2.706, 5.888], [7.728, 6.072, 11.909], [8.28, 10.356, 7.617], [8.482, 0.857, 11.94], [6.818, 10.139, 8.3], [4.544, 0.043, 5.498], [1.913, 4.251, 10.628], [4.968, 2.415, 12.636], [3.793, 9.181, 12.369], [9.608, 9.707, 9.991], [5.759, 1.071, 6.051], [3.595, 9.379, 7.648], [4.102, 6.612, 11.701], [6.103, 7.79, 11.558], [9.48, 6.137, 7.271], [4.531, 0.94, 13.167], [8.721, 3.647, 7.621], [3.735, 7.748, 5.639], [1.29, 8.508, 9.946], [0.486, 8.895, 6.014], [9.227, 1.834, 9.76], [9.717, 6.935, 10.68], [1.92, 6.02, 6.819], [4.563, 8.34, 8.452], [8.714, 9.908, 16.605], [1.916, 9.595, 5.569], [3.24, 4.214, 9.715], [0.292, 7.362, 5.445], [9.968, 3.972, 14.693], [9.813, 9.426, 15.396], [8.717, 0.44, 6.146], [3.476, 9.358, 6.02], [0.119, 4.393, 5.862], [10.071, 3.192, 6.856], [8.717, 5.674, 10.678], [9.642, 1.796, 6.144], [0.574, 0.648, 8.644], [6.552, 2.814, 12.855], [1.918, 0.484, 13.06], [4.389, 3.527, 13.746], [8.234, 5.179, 7.758], [1.347, 7.268, 12.25], [5.866, 0.78, 7.647], [6.79, 5.435, 20.87], [8.265, 2.03, 17.947], [5.041, 6.549, 20.58], [6.351, 4.219, 14.671], [6.789, 4.062, 22.343], [6.664, 1.184, 17.01], [1.543, 2.772, 21.971], [3.391, 5.296, 18.824], [3.292, 4.062, 22.341], [4.886, 4.588, 16.176], [8.542, 8.022, 21.966], [2.383, 7.625, 15.658], [1.544, 9.277, 20.384], [5.198, 2.198, 17.895], [10.137, 1.395, 17.171], [3.028, 6.095, 14.432], [3.29, 5.435, 20.868], [3.291, 9.312, 22.342], [10.291, 0.189, 20.866], [10.291, 4.065, 22.343], [3.291, 1.622, 22.397], [6.791, 6.871, 22.395], [1.334, 9.253, 18.256], [1.543, 4.026, 20.387], [1.558, 4.546, 18.181], [1.951, 5.654, 16.578], [8.353, 4.179, 13.857], [10.152, 0.057, 18.749], [2.956, 3.229, 17.373], [8.539, 4.027, 20.388], [8.542, 2.771, 21.97], [10.238, 8.052, 18.406], [10.291, 1.623, 22.395], [3.29, 6.871, 22.393], [5.041, 1.3, 20.58], [10.291, 6.874, 22.394], [9.24, 4.195, 11.074], [2.92, 1.83, 15.222], [7.444, 5.812, 15.524], [8.54, 9.276, 20.382], [0.329, 2.882, 18.18], [10.171, 5.293, 18.704], [10.146, 2.679, 13.52], [3.364, -0.083, 18.78], [8.541, 6.551, 20.579], [9.339, 3.512, 16.176], [6.776, -0.141, 18.734], [5.057, 9.074, 18.255], [1.514, 0.488, 17.167], [6.666, 7.907, 18.106], [8.434, 6.445, 14.032], [6.791, 0.186, 20.87], [6.678, 2.41, 15.554], [3.101, 8.204, 17.451], [10.29, 9.315, 22.336], [1.542, 8.022, 21.967], [5.041, 9.273, 20.386], [1.543, 1.303, 20.58], [8.429, 8.846, 18.38], [3.402, 1.215, 17.025], [5.042, 4.024, 20.385], [6.792, 1.621, 22.396], [6.792, 9.312, 22.342], [5.042, 8.019, 21.969], [5.059, -0.123, 16.7], [8.541, 1.302, 20.579], [3.291, 0.186, 20.871], [3.026, 4.112, 15.3], [1.541, 6.551, 20.578], [4.958, 4.174, 18.148], [10.29, 5.437, 20.871], [5.042, 2.77, 21.968], [3.154, 9.305, 14.765], [5.716, 4.997, 10.623], [2.626, 6.067, 12.669], [6.877, 4.757, 18.532], [8.743, 3.998, 18.146], [1.152, 1.644, 14.206], [1.086, 3.46, 15.102], [9.063, 8.385, 14.432], [10.192, 5.598, 14.451], [8.523, 2.801, 12.314], [0.654, 8.639, 16.022]]}, "run_times": ["melt and quench of 2 cells with the learned potential PET-MAD, 64 runs (155 atoms): 1,915 to 4,981 s each on 4 vCPUs (AMD EPYC, Intel Xeon).", "r²SCAN relaxation, 128 runs (155 atoms): 108 to 999 s each on 16 vCPUs (AMD EPYC, Intel Xeon).", "HSE06 single point, 4 runs (155 atoms): 549 to 798 s each on 16 vCPUs (AMD EPYC, Intel Xeon)."]}